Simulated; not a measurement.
{"formula": "V6O5F19", "space_group": "P1", "property": "electric field gradients and quadrupole couplings", "method": {"name": "r²SCAN+U+rVV10 (U = 1 eV on V)", "program": "dft", "known_error": "In our tests on 74 crystals, none a known magnet or with a U, 83 quadrupole couplings lay typically 10% from the measured ones, but small ones can be far off, and in four salts with nearly degenerate d orbitals Fe's Mössbauer splittings were mostly 1.6 to 3 times too large."}, "notes": ["The gradients are for atoms at rest. Vzz is the tensor's principal value of largest size. A coupling is the size of eQVzz/h, for the isotope's tabulated quadrupole moment Q (Stone, IAEA, INDC(NDS)-0833, 2021). A site's number counts its element's sites in the structure's order.", "The gradients are those of the magnetic state, whose order, uneven filling of the orbitals or slight distortion can give a site a gradient or an asymmetry that the structure's symmetry forbids. Where it makes a site's atoms differ, the largest is given. An NQR line leaves out the hyperfine field of that order, which would split it.", "The remaining notes are on the crystal's structure and ground state.", "In our tests on five chlorides and bromides, the gap in r²SCAN with a U was up to 1.5 eV too narrow. We have tested no fluoride, whose gap may be several eV too narrow.", "r²SCAN+U+rVV10 can choose the wrong magnetic order, or give one to a crystal that really has none.", "A U can give moments to a compound with one d electron that really has none, as it does the metal SrVO₃, and VO₂, whose ions really pair."], "caution": "Some of these results are doubtful; see the notes after them.", "values": {"sites": {"V1": {"Vzz_1e21_V_per_m2": -7.67, "asymmetry": 0.96, "Vzz_axis": "at 90° to its shortest bond (to O)", "isotope": "51V", "quadrupole_coupling_size_MHz": 9.65, "highest_NQR_line_MHz": 1.86}, "V2": {"Vzz_1e21_V_per_m2": 3.48, "asymmetry": 0.6, "Vzz_axis": "towards a neighbouring F", "isotope": "51V", "quadrupole_coupling_size_MHz": 4.38, "highest_NQR_line_MHz": 0.902}, "V3": {"Vzz_1e21_V_per_m2": 8.63, "asymmetry": 0.94, "Vzz_axis": "at 90° to its shortest bond (to O)", "isotope": "51V", "quadrupole_coupling_size_MHz": 10.8, "highest_NQR_line_MHz": 2.1}, "V4": {"Vzz_1e21_V_per_m2": 10.7, "asymmetry": 0.63, "Vzz_axis": "at 89° to its shortest bond (to O)", "isotope": "51V", "quadrupole_coupling_size_MHz": 13.5, "highest_NQR_line_MHz": 2.77}, "V5": {"Vzz_1e21_V_per_m2": -7.13, "asymmetry": 0.81, "Vzz_axis": "at 90° to its shortest bond (to O)", "isotope": "51V", "quadrupole_coupling_size_MHz": 8.96, "highest_NQR_line_MHz": 1.79}, "V6": {"Vzz_1e21_V_per_m2": 10.7, "asymmetry": 0.62, "Vzz_axis": "at 89° to its shortest bond (to O)", "isotope": "51V", "quadrupole_coupling_size_MHz": 13.5, "highest_NQR_line_MHz": 2.77}, "O1": {"Vzz_1e21_V_per_m2": -4.17, "asymmetry": 0.21, "isotope": "17O", "quadrupole_coupling_size_MHz": 2.58, "highest_NQR_line_MHz": 0.769}, "O2": {"Vzz_1e21_V_per_m2": 3.69, "asymmetry": 0.94, "isotope": "17O", "quadrupole_coupling_size_MHz": 2.29, "highest_NQR_line_MHz": 0.611}, "O3": {"Vzz_1e21_V_per_m2": -4.1, "asymmetry": 0.21, "isotope": "17O", "quadrupole_coupling_size_MHz": 2.54, "highest_NQR_line_MHz": 0.755}, "O4": {"Vzz_1e21_V_per_m2": 3.7, "asymmetry": 0.93, "isotope": "17O", "quadrupole_coupling_size_MHz": 2.29, "highest_NQR_line_MHz": 0.612}, "O5": {"Vzz_1e21_V_per_m2": -3.87, "asymmetry": 0.45, "isotope": "17O", "quadrupole_coupling_size_MHz": 2.4, "highest_NQR_line_MHz": 0.693}, "F1": {"Vzz_1e21_V_per_m2": 8.84, "asymmetry": 0.45}, "F2": {"Vzz_1e21_V_per_m2": 7.5, "asymmetry": 0.9}, "F3": {"Vzz_1e21_V_per_m2": 5.43, "asymmetry": 0.45}, "F4": {"Vzz_1e21_V_per_m2": 14.6, "asymmetry": 0.04}, "F5": {"Vzz_1e21_V_per_m2": 14.6, "asymmetry": 0.14}, "F6": {"Vzz_1e21_V_per_m2": 11.2, "asymmetry": 0.09}, "F7": {"Vzz_1e21_V_per_m2": 10.3, "asymmetry": 0.07}, "F8": {"Vzz_1e21_V_per_m2": 8.53, "asymmetry": 0.38}, "F9": {"Vzz_1e21_V_per_m2": 7.78, "asymmetry": 0.72}, "F10": {"Vzz_1e21_V_per_m2": 7.47, "asymmetry": 0.9}, "F11": {"Vzz_1e21_V_per_m2": 7.71, "asymmetry": 0.72}, "F12": {"Vzz_1e21_V_per_m2": 8.55, "asymmetry": 0.38}, "F13": {"Vzz_1e21_V_per_m2": 7.51, "asymmetry": 0.89}, "F14": {"Vzz_1e21_V_per_m2": 11.5, "asymmetry": 0.39}, "F15": {"Vzz_1e21_V_per_m2": 14.5, "asymmetry": 0.13}, "F16": {"Vzz_1e21_V_per_m2": 14.5, "asymmetry": 0.03}, "F17": {"Vzz_1e21_V_per_m2": 8.88, "asymmetry": 0.44}, "F18": {"Vzz_1e21_V_per_m2": 5.42, "asymmetry": 0.47}, "F19": {"Vzz_1e21_V_per_m2": 7.52, "asymmetry": 0.9}}}, "structure": {"cell": {"a": 5.505, "b": 5.507, "c": 12.138, "alpha": 76.91, "beta": 89.42, "gamma": 87.35}, "sites": [["V", "1a", 0, 0, 0], ["V", "1a", -0.0109, 0.5646, 0.6659], ["V", "1a", 0.4604, 0.0357, 0.6658], ["V", "1a", 0.458, 0.7139, 0.3335], ["V", "1a", 0.5542, 0.5077, 0.9999], ["V", "1a", 0.9579, 0.2144, 0.3334], ["O", "1a", 0.2624, 0.835, 0.6657], ["O", "1a", 0.2658, 0.5132, 0.3334], ["O", "1a", 0.7529, 0.7093, 0.9997], ["O", "1a", 0.764, 0.0153, 0.3332], ["O", "1a", 0.789, 0.2107, 1.0005], ["F", "1a", 0.0141, 0.9879, 0.8581], ["F", "1a", 0.0253, 0.3268, 0.191], ["F", "1a", 0.0226, 0.6704, 0.5212], ["F", "1a", 0.2524, 0.318, 0.6646], ["F", "1a", 0.251, 0.9956, 0.3352], ["F", "1a", 0.2731, 0.6791, -0.0008], ["F", "1a", 0.2622, 0.1664, 0], ["F", "1a", 0.5229, 0.4927, 0.8591], ["F", "1a", 0.519, 0.1609, 0.5239], ["F", "1a", 0.5183, 0.8332, 0.1909], ["F", "1a", 0.5144, 0.0222, 0.8077], ["F", "1a", 0.5213, 0.3542, 0.1409], ["F", "1a", 0.5241, 0.6855, 0.476], ["F", "1a", 0.7643, 0.3413, 0.6663], ["F", "1a", 0.7526, 0.4992, 0.3315], ["F", "1a", 0.7456, 0.8288, 0.6673], ["F", "1a", 1.0159, 0.8438, 0.1416], ["F", "1a", 1.027, 0.5218, 0.8105], ["F", "1a", 1.0194, 0.1904, 0.476]], "relaxed_in": "r²SCAN+U+rVV10 (U = 1 eV on V)", "starting_structure": "a calculated one from the Materials Project"}, "ground_state": {"method": "r²SCAN+U+rVV10", "program": "dft", "energy_above_hull_meV_per_atom": 19, "magnetic_order": "antiferromagnetic"}, "notes_on_the_results": {"notes": ["By Löwdin's projections, V3's d orbitals hold 3.01 electrons, and dxy + dx²−y² − (dxz + dyz)/2 − dz² is +0.28, with z along the axis of Vzz; V4's d orbitals hold 3.04 electrons, and dxy + dx²−y² − (dxz + dyz)/2 − dz² is +0.32, with z along the axis of Vzz; V6's d orbitals hold 3.04 electrons, and dxy + dx²−y² − (dxz + dyz)/2 − dz² is +0.32, with z along the axis of Vzz. These counts move charge from anions to cations, so they compare only between sites with like neighbours, and to about 0.03 electron. A positive imbalance makes Vzz more positive, but uneven p orbitals, which aren't counted, often outweigh it.", "Where the asymmetry is near 1, Vzz's sign and axis say little.", "The remaining notes are on the crystal's structure and ground state.", "The crystal's relaxation moved far from the starting structure.", "The electrons with a U may settle in several states, and this is the lowest that a search found in this cell."]}, "run_times": {"this_property": ["r²SCAN+U+rVV10 single point with electric field gradients (60 atoms, 75 k-points, spin-polarised): 13 min on 16 vCPUs (Intel Xeon).", "r²SCAN+U+rVV10 single point (60 atoms, 75 k-points, spin-polarised): 15 min on 16 vCPUs (Intel Xeon).", "Together these used 7.6 vCPU-hours."]}}